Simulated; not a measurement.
{"formula": "ScTi4Se8", "space_group": "C2", "property": "Bader charges", "method": {"name": "r²SCAN, with Bader's analysis of the density", "program": "our DFT code", "known_error": "In our tests on over 100 crystals, our DFT code's and VASP's mean charges of an element differed by 0.01 e in the median, and by about 0.3 e at most, in perchlorates, where our DFT code's match a calculation with all the electrons."}, "notes": ["Sites are numbered by element in the order of the structure's list, and are given only where an element's atoms differ by 0.05 e or more.", "A Bader charge is not an oxidation state: in a salt it's usually smaller, and in an alloy it also counts how the atoms share the space.", "Our own script averages the atoms' charges, and gives any maximum of the density on a bond between two like atoms of a non-metal or metalloid to those atoms.", "Electrons between the atoms, as in an electride, count as an atom's unless the density has a maximum there.", "The remaining notes are on the crystal's structure and ground state.", "r²SCAN can give a metal moments that are too large, or that the real one lacks, and can choose the wrong order."], "caution": "The crystal's structure or ground state is in some doubt; see the notes after the results.", "structure": {"cell": {"a": 12.552, "b": 7.274, "c": 7.594, "beta": 123.68}, "sites": [["Sc", "2a", 0, 0, 0], ["Ti", "2b", 0, 0.5081, 0.5], ["Ti", "2b", 0, 0.9633, 0.5], ["Ti", "4c", 0.2457, 0.7186, 0.5008], ["Se", "4c", 0.0023, 0.7286, 0.7574], ["Se", "4c", 0.0043, 0.2319, 0.2714], ["Se", "4c", 0.2454, 0.9739, 0.7328], ["Se", "4c", 0.2456, 0.4749, 0.7431]], "relaxed_in": "r²SCAN", "starting_structure": "a calculated one from the Alexandria database"}, "values": {"mean_charges_e": {"Sc": 1.78, "Ti": 1.64, "Se": -1.04}, "charges_of_unlike_sites_e": {"Ti1": 1.59, "Ti2": 1.65, "Ti3": 1.66, "Se1": -1.09, "Se2": -1.07, "Se3": -0.94, "Se4": -1.08}, "mean_basin_volumes_Å3": {"Sc": 10.8, "Ti": 10.1, "Se": 29.7}}, "ground_state": {"method": "r²SCAN", "program": "our DFT code", "energy_above_hull_meV_per_atom": 17, "magnetic_order": "antiferromagnetic"}, "notes_on_the_results": {"notes": ["The remaining notes are on the crystal's structure and ground state.", "The crystal's relaxation began in space group R-3m with 13 atoms in the primitive cell, and didn't keep that symmetry.", "Against the structure on which the magnetic orders were first compared, the lowest one's relaxation shifts atoms by up to 0.21 Å.", "The ground state's bands, in r²SCAN, touch or overlap only slightly, and that functional can close a real gap."]}, "run_times": {"this_property": ["Our DFT code, r²SCAN single point with Bader charges (26 atoms, 200 k-points, spin-polarised): 3.1 min on 16 vCPUs (AMD EPYC)."]}}